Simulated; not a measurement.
{"formula": "Mo6FeNi3N2", "space_group": "P2_1", "property": "magnetic ground state among collinear orders", "method": {"name": "r²SCAN", "program": "dft", "known_error": "On metals of V to Ni other than oxides and halides in our tests, it told rightly whether a magnet has a net moment or is an antiferromagnet in 82 of 96, made strong magnets' net moments 14% too large on average, and gave moments to 13 of 22 that have no magnetic order. Its competing phases and elements may have used any of our builds. Put on one zero, their energies agreed within 0.13 meV per atom in nine of ten, but about one magnetic run in fifty ended in another state."}, "notes": ["The moments are spins alone, and a site's is that within a sphere whose radius is about 0.4 of its atom's shortest bond.", "A label such as Mo2 counts that element's sites, in the structure's order.", "Moments that are too large can reverse the polarisation's sign, as they do in iron.", "In our tests r²SCAN made most magnetic metals' net moments too large, a few by over half. A weak moment can be several times too large, and even a large one may not be real."], "caution": "Some of these results are doubtful; see the notes after them.", "values": {"magnetic_order": "ferromagnetic", "kind_of_order_is_decided_in_this_method": true, "net_moment_μB_per_formula_unit": 2.66, "magnetisation_T": 0.21, "site_moments_μB": {"Mo2": -0.03, "Mo3": -0.05, "Mo5": -0.05, "Fe": 2.81, "Ni1": 0.03, "Ni3": 0.16}, "spin_polarisation_at_fermi_level_percent": -8, "list_of_orders": [{"order": "parallel spins", "energy_meV_per_magnetic_atom": 0}, {"order": "spins opposed in none of the Fe–Fe pairs at 4.17 Å, all at 5.50 Å and none at 6.65 Å", "energy_meV_per_magnetic_atom": 1.2}, {"order": "spins opposed in none of the Fe–Fe pairs at 4.17 Å, none at 5.50 Å and all at 6.65 Å", "energy_meV_per_magnetic_atom": 2.8}, {"order": "spins opposed in none of the Fe–Fe pairs at 4.17 Å, all at 5.50 Å and all at 6.65 Å", "energy_meV_per_magnetic_atom": 14.7}, {"order": "spins opposed in all of the Fe–Fe pairs at 4.17 Å, all at 5.50 Å and all at 6.65 Å", "energy_meV_per_magnetic_atom": 63}]}, "structure": {"cell": {"a": 6.634, "b": 6.629, "c": 6.651, "beta": 89.99}, "sites": [["Mo", "2a", 0.0408, 0, 0.4464], ["Mo", "2a", 0.1252, 0.6672, 0.1992], ["Mo", "2a", 0.1991, 0.4141, 0.8796], ["Mo", "2a", 0.2999, 0.3209, 0.3774], ["Mo", "2a", 0.3702, 0.0664, 0.707], ["Mo", "2a", 0.4498, 0.7447, 0.9545], ["Fe", "2a", 0.3234, 0.6906, 0.5707], ["Ni", "2a", 0.0647, 0.8034, 0.815], ["Ni", "2a", 0.1817, 0.0504, 0.0681], ["Ni", "2a", 0.4321, 0.9355, 0.3171], ["N", "2a", 0.1245, 0.2435, 0.6265], ["N", "2a", 0.3755, 0.4919, 0.1256]], "relaxed_in": "r²SCAN", "starting_structure": "a calculated one from the Materials Project"}, "ground_state": {"method": "r²SCAN", "program": "dft", "energy_above_hull_meV_per_atom": 20}, "notes_on_the_results": {"notes": ["By their coarse meshes of k-points, the list's energies can be several meV off.", "The polarisation is averaged over about 0.1 eV, and is negative since it favours the minority spin.", "This is the lowest state found from 14 collinear starts. The list's distances and energies, per Fe, are from rougher runs with fewer k-points, on the structure relaxed from parallel spins. With the two compared states relaxed and with the full k-points, the best other state lies 4.5 meV per Fe higher. The list leaves out further states, from +16.3 up."]}}